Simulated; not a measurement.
{"formula": "SrLa5As6", "space_group": "C2/m", "property": "relaxed structure and formation energy", "method": {"name": "r²SCAN+rVV10", "program": "dft"}, "notes": ["A learned potential took the relaxation's first steps, and DFT finished it. No distortion of lower symmetry was looked for, except any that an order of spins or orbitals brings, so the crystal may be unstable against one.", "The hull is built from a list of measured and predicted phases of these elements, in the same method. Most of those were relaxed by a learned potential and then loosely by DFT, which in a few left the potential's cell as it was.", "The states at the Fermi level are averaged over about 0.1 eV.", "A label such as La1 counts that element's sites, in the structure's order.", "Our list of phases has no other structure of this formula, so none was compared."], "values": {"formation_energy_eV_per_atom": -1.699, "energy_above_hull_meV_per_atom": 46, "cohesive_energy_eV_per_atom": 5.15, "band_gap_eV": 0.0, "states_at_fermi_level_per_eV_per_atom": 0.57, "unenhanced_sommerfeld_coefficient_mJ_per_K2_per_mol_of_atoms": 1.35, "density_g_per_cm3": 5.74, "volume_Å3_per_atom": 29.71, "magnetic_order": "none", "dimensions_of_bonding": 3, "is_polar": false, "nearest_neighbours_Å": {"La–As": 3.03, "Sr–As": 3.16}, "neighbours": {"Sr": "6 As at 3.16 Å [SrAs₆ octahedron]", "La1": "6 As (2 at 3.03 and 4 at 3.11 Å) [LaAs₆ octahedron]", "La2": "6 As at 3.09 Å [LaAs₆ octahedron]", "La3": "6 As (2 at 3.05, 2 at 3.09 and 2 at 3.11 Å) [LaAs₆ octahedron]", "As1": "5 La (1 at 3.03 and 4 at 3.09 Å) and 1 Sr at 3.16 Å", "As2": "5 La (1 at 3.05, 2 at 3.09 and 2 at 3.11 Å) and 1 Sr at 3.16 Å"}, "lowest_mixture_of_other_formulas": [{"formula": "LaAs", "space_group": "Fm-3m", "share_of_atoms": 0.833, "formation_energy_eV_per_atom": -1.834, "structure_is_from": "the Materials Project"}, {"formula": "SrAs", "space_group": "P-62m", "share_of_atoms": 0.167, "formation_energy_eV_per_atom": -1.297, "structure_is_from": "the Materials Project"}], "energy_above_that_mixture_meV_per_atom": 46}, "structure": {"cell": {"a": 7.587, "b": 13.152, "c": 7.581, "beta": 109.5}, "sites": [["Sr", "2a", 0, 0, 0], ["La", "2d", 0, 0.5, 0.5], ["La", "4g", 0, 0.333, 0], ["La", "4h", 0, 0.1651, 0.5], ["As", "4i", 0.2565, 0, 0.7462], ["As", "8j", 0.2447, 0.3294, 0.7464]], "relaxed_in": "r²SCAN+rVV10", "before_relaxation": {"source": "a calculated one from the Alexandria database", "space_group": "C2/m", "cell": {"a": 7.61, "b": 13.186, "c": 7.609, "beta": 109.49}, "sites": [["Sr", "2a", 0, 0, 0], ["La", "2d", 0, 0.5, 0.5], ["La", "4g", 0, 0.333, 0], ["La", "4h", 0, 0.1651, 0.5], ["As", "4i", 0.2572, 0, 0.7456], ["As", "8j", 0.2441, 0.3289, 0.746]]}}, "notes_on_the_results": {"notes": ["Through its 6 As, Sr shares edges with 12 La, and corners with 6 La. Through their 6 As, La1 and La3 each share edges with 2 Sr and 10 La, and corners with 2 Sr and 4 La (La–As–La 177 to 178°). Through its 6 As, La2 shares edges with 3 Sr and 9 La, and corners with 6 La (La–As–La 177 to 178°).", "The formation energy is relative to fcc Sr (ferromagnetic in r²SCAN+rVV10, unlike the real metal; the moments lower that metal by about 8 meV per Sr atom), double hcp La and grey As.", "No lower state came from starting with parallel spins."], "on_the_method": {"known_error": "On compounds with a large volume per atom in our tests, it missed measured formation enthalpies by 0.06 eV per atom and volumes by 1.7% on average. Its competing phases and elements may have used any of our builds. Put on one zero, their energies agreed within 0.13 meV per atom in nine of ten, but about one magnetic run in fifty ended in another state."}}, "run_times": {"relaxation_and_ground_state": ["The learned potential PET-MAD, first guess at the structure, which DFT may not use (12 atoms): 11 s on 4 vCPUs (AMD EPYC).", "r²SCAN+rVV10 single point (12 atoms, 3×3×3 k-mesh, spin-polarised): 16 s on 4 vCPUs (AMD EPYC).", "r²SCAN+rVV10 single point, 4 runs (12 atoms): from 7 s (96 k-points, light settings) to 17 s (294 k-points) on 16 vCPUs (AMD EPYC), summing to 48 s.", "r²SCAN+rVV10 relaxation (12 atoms, 5×5×5 k-mesh, 4 steps): 15 s on 16 vCPUs (AMD EPYC).", "r²SCAN+rVV10 single point with band energies (12 atoms, 135 k-points, bands at 189 k-points): 33 s on 16 vCPUs (AMD EPYC).", "Together these used 27 vCPU-minutes."]}}